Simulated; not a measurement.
{"formula": "Sc4V2Zn3C3", "space_group": "C2/c", "property": "orbital make-up of the electronic states", "method": {"name": "r²SCAN, with Löwdin's projections of the states", "program": "our DFT code", "known_error": "In our tests on 61 crystals, our DFT code and VASP agreed within 0.05 eV on a centre and 1 point on a share nine times in ten, but another choice of orbitals often changes a share by 10 to 60% of itself, and typically moves a centre by 0.1 eV, or by 0.3 for an early metal's d and 0.7 for a metal's p."}, "notes": ["Our DFT code projects the states on free atoms' orbitals, made orthogonal by Löwdin's method, and our own script averages over energy, so counts and shares are approximate.", "A shell's centre is the mean energy of the middle 80% of its filled states, over all its element's atoms, and its marks are the means around their 10% and 90% points. Its count includes its share of the bonds, so a formally empty shell has one too.", "In our tests against measurement (in arXiv:1505.05245 and arXiv:2007.11150), r²SCAN put the d states of Zn and Cd 1.6 to 3.2 eV too high.", "Energies are from the Fermi level, and states are counted down to −17 eV. A shell may have gaps between its marks, so its centre is a mean and needn't be a level. Weight in a distant band can pull a mark far out, and the centre too.", "Densities of states are of both spins, and are converged to about 5%, except beside narrow peaks and in dips. Those at the Fermi level are averaged over about 0.1 eV, so beside a steep edge they take in its tail.", "The rest of the states lies in shells that aren't named, such as most elements' outer s, or in no orbital, as between the atoms. Most metals' empty p shells aren't projected on, so their neighbours' counts and shares take in part of that weight.", "The d shell of Sc is wide enough to take in part of the neighbours' states, so its weight in the filled states and at the Fermi level can be too high."], "structure": {"cell": {"a": 9.565, "b": 5.528, "c": 13.874, "beta": 104.52}, "sites": [["Sc", "8f", 0.1196, 0.0697, 0.0989], ["Sc", "8f", 0.2071, 0.0899, 0.4013], ["V", "8f", 0.0656, 0.4095, 0.9316], ["Zn", "4e", 0, 0.8429, 0.25], ["Zn", "8f", 0.1278, 0.4534, 0.2478], ["C", "4c", 0.25, 0.25, 0], ["C", "8f", 0.0748, 0.2754, 0.5003]], "relaxed_in": "r²SCAN", "starting_structure": "a calculated one from the Open Quantum Materials Database"}, "values": {"filled_shells": {"Sc 3d": {"electrons_per_atom": 1.9, "centre_eV": -1.97, "lower_mark_eV": null, "upper_mark_eV": -0.2}, "V 3d": {"electrons_per_atom": 3.9, "centre_eV": -2.12, "lower_mark_eV": -5.6, "upper_mark_eV": -0.3}, "Zn 3d": {"electrons_per_atom": 9.9, "centre_eV": -7.08, "lower_mark_eV": -7.5, "upper_mark_eV": -6.8}, "C 2p": {"electrons_per_atom": 3.4, "centre_eV": -3.07, "lower_mark_eV": -4.3, "upper_mark_eV": -2.0}}, "states_at_the_fermi_level_per_eV_per_atom": 0.48, "mean_states_per_eV_per_atom_in_ranges_from_the_fermi_level": {"−1.5 to 0 eV": 0.55, "−0.3 to 0 eV": 0.73, "0 to 0.3 eV": 0.47, "0 to 1.5 eV": 0.46}, "shares_at_the_fermi_level_percent": {"Sc 3d": 40, "V 3d": 35, "C 2p": 5, "Zn 3d": 1, "the rest": 19}, "states_at_the_fermi_level_per_eV_per_atom_of_its_element": {"Sc 3d": 0.57, "V 3d": 0.99, "Zn 3d": 0.01, "C 2p": 0.1}}, "ground_state": {"method": "r²SCAN", "program": "our DFT code", "energy_above_hull_meV_per_atom": 92, "magnetic_order": "none"}, "notes_on_the_results": {"notes": ["Part of Sc 3d lies far down, among the s bands, which pull its lower mark down to −6.6 eV, so that isn't given as a value.", "Within 1.5 eV of the Fermi level the density of states, per eV and atom and averaged over about 0.1 eV, is highest (0.94) at −0.55 eV. It stays above half of that from −1.03 to +0.03 eV. Within 1.5 eV of the Fermi level it is lowest (0.022) at the lower end of that range."]}, "run_times": {"this_property": ["Our DFT code, r²SCAN single point with density of states (24 atoms, 8×8×8 k-mesh, 14×14×14 k-mesh for the density of states): 8.4 min on 16 vCPUs (Intel Xeon)."]}}